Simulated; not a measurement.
{"formula": "NaEuCu2F8", "space_group": "I422", "property": "Mössbauer parameters", "of": {"nucleus": "151Eu"}, "method": {"name": "r²SCAN", "program": "dft", "known_error": "In our tests its isomer shifts missed 26 measured ones by 1.3 mm/s on average, of a range of 14."}, "notes": ["The parameters are for atoms at rest. Velocities are for the γ ray of 21.54 keV. They are calculated without the U, on the structure and in the magnetic order that r²SCAN+U gave. The coupling is eQVzz, for the ground level's tabulated quadrupole moment Q of +903 mb (Stone, IAEA, INDC(NDS)-0833, 2021).", "The isomer shift is against EuF₃, from the density at the nucleus by a straight line that is fitted to the measured shifts of 26 sites. It spreads the shifts of Eu(II) about half as widely again as they are measured. For Eu(III) it has held only in oxides and a fluoride. Beside Cl and Br, r²SCAN left that ion partly divalent, and its shift 4 mm/s too low. We haven't compared this nucleus's calculated couplings with measured ones.", "Spin–orbit coupling is left out, which can move the gradients at and beside Eu. In our tests it moved some heavy elements' by next to nothing, and Bi's in Bi₂Se₃ by over half.", "The gradients are those of the magnetic state, whose order, uneven filling of the orbitals or slight distortion can give a site a gradient or an asymmetry that the structure's symmetry forbids.", "The line was fitted to shifts from −13.6 to +0.8 mm/s, so one outside that range may be further off.", "The remaining notes are on the crystal's structure and ground state.", "r²SCAN puts Eu's filled 4f levels too high, which narrows the gap of a compound of divalent Eu or closes it, and its volume can be 5% too small. It also binds trivalent Eu too weakly, by about 0.6 eV for each Eu atom beyond its usual error, in our test against measurement.", "Beside the open 4f shell of trivalent Ce, Eu or Yb, the gap in r²SCAN+U usually opens at the 4f levels, and was 4 to 8 times too narrow in our tests on five oxides.", "r²SCAN+U can choose the wrong magnetic order, or give one to a crystal that really has none."], "caution": "The crystal's structure or ground state is in some doubt; see the notes after the results.", "structure": {"cell": {"a": 5.384, "c": 10.38}, "sites": [["Na", "2a", 0, 0, 0], ["Eu", "2b", 0, 0, 0.5], ["Cu", "4d", 0, 0.5, 0.25], ["F", "16k", 0.1744, 0.314, 0.6237]], "relaxed_in": "r²SCAN+U (U = 3 eV on Cu)", "starting_structure": "a calculated one from the Materials Project"}, "values": {"sites": {"Eu": {"isomer_shift_mm_per_s": 1.4, "quadrupole_coupling_mm_per_s": null}}}, "ground_state": {"method": "r²SCAN+U", "program": "dft", "energy_above_hull_meV_per_atom": 0, "magnetic_order": "ferromagnetic"}, "notes_on_the_results": {"notes": ["At Eu the calculation gives a quadrupole coupling eQVzz of +7.81 mm/s, from Vzz = +6.21 along c and η = 0, with Vzz in 10²¹ V/m².", "No quadrupole coupling is given as a value, since the f shell isn't half full, and this calculation can't be relied on for which of its orbitals are filled.", "No hyperfine field is given, since in our tests at Eu and Gd its contact part was 3 to 8 times the whole measured field.", "The remaining notes are on the crystal's structure and ground state.", "Its Eu has a moment of about 6 μB, which marks it as trivalent, or nearly so. The real trivalent ion has no moment in its ground state, since its orbital moment, which is left out here, cancels its spin. r²SCAN+U also puts its one empty majority-spin 4f level at or just above the Fermi level, which closes any real gap or makes it far too narrow.", "The electrons with a U may settle in several states, and this is the lowest that a search found in this cell."]}, "run_times": {"this_property": ["r²SCAN single point, 2 runs (12 atoms, spin-polarised): 42 s (75 k-points) and 91 s (245 k-points) on 4 vCPUs (Intel Xeon).", "r²SCAN single point with electric field gradients (12 atoms, 245 k-points, spin-polarised): 98 s on 4 vCPUs (Intel Xeon).", "Together these used 15 vCPU-minutes."]}}